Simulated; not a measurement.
{"what": "The passage of one V atom through monolayer 1T-PtSe₂ with one Pt vacancy.", "series": ["Metals through monolayer 1T-PtSe₂ with one Pt vacancy (the metal changes)", "V through openings in monolayer 1T-PtSe₂ (the opening changes)", "V through sheets with one metal vacancy (the sheet changes)"], "method": "Plane-wave PAW DFT in our DFT code, with a smooth cutoff about 570 eV, Gaussian smearing of 0.01 eV, a dipole correction and a search for lower electronic states at each minimum and top. Structures, and every value that names no other method, are from r²SCAN+rVV10 on Γ alone, at its own lattice constant. The values of HSE06+rVV10, rev-vdW-DF2, RPBE are single points at those structures, and not their own minima or saddles. HSE06's rVV10 has our DFT code's own fitted damping. RPBE has no dispersion. Each value under energies includes the change that r²SCAN+rVV10 gave on a Γ-centred 3×3 k-mesh. The periodic cell is neutral, with one guest, and the sheet free-standing, with no substrate, metal film or field. Energies are static, with no zero-point or thermal terms, and with collinear spin and no spin–orbit coupling.", "search": "The learned potential PET-MAD-S 1.6 proposed the structures: it dropped the atom on up to ten spots of each face (or of one, where they're alike) and put it at 16 random places in the sheet, all within 2.7 Å of the defect's middle, and relaxed 7 ways through, of which 1 had its minima relaxed in DFT. The minima and tops given here were then relaxed in r²SCAN+rVV10, with every atom free and the cell fixed, the tops by a climbing elastic band. The atom was also dropped into the widest channel, and straight over the potential's best landing, in r²SCAN+rVV10 itself. The path is the lowest over all those hops, which may be joined through copies by symmetry. Hops that looked far lower than the highest weren't climbed. No path was tried on which the atom stays behind in place of one of the sheet's, so a lower route may exist. In the empty opening one Se has moved into the Pt site. If no minimum had that Se back and the guest on that site, one was started so. The landings and the path were chosen on the coarser k-mesh. In choosing the deepest minimum, one more within 0.15 eV of the lowest was also compared on the finer one.", "lab_check": "The barriers are unchecked, as we found no measured one for a metal's passage through a known opening. Against related measurements, mostly on supported sheets or bulk crystals, r²SCAN+rVV10 missed two of our marks. Taking a top under the free atom's energy plus 0.3 eV as passable, it gave 4 of 5 reported outcomes (3 of them inferred with DFT's help), but not the only one that was blocked, Au at bilayer silica. For K on graphene it gave a binding 46% (0.46 eV) stronger, and a height just over 7% lower, than those on graphite, against marks of 25% and 7%. It met our marks on 6 bond lengths in graphene's holes (1.2% off on average; 4 are EXAFS fits of N-doped carbon powders) and on adatoms' sites and magnetism (5 of 6 right, but not Co's site).", "known_errors": "The search can miss a lower path or minimum. A second one, with other random starts and twice the effort, moved 5 of 58 random cases' barriers by over 0.1 eV: one down by 0.4 eV (53%), and four up by 8 to 14%. Another learned potential led DFT to a barrier over 0.1 eV lower in 2 of 27 (by 4 to 5%), and to such a deeper minimum in 1 of 28 (by 7% of its binding). Cells about twice as large moved 10 barriers by 0.05 eV on average (1.5% of their mean, but 45% of the smallest), and their binding energies by up to 7%, though the cases that depend most on the k-mesh weren't among them. In 4 cases VASP, on the same structures, differed by up to 0.02 eV in the barrier (at most 8%) and up to 0.13 eV in the binding energy (29% of that one).", "definitions": "A minimum counts if the guest has pulled none of the sheet's atoms from its place and lies within 3.5 Å of the defect's axis, or else only where no other was found. A landing is the lowest such one that an atom dropped from that side relaxed into, which can lie within the sheet, or at which the proposed paths stopped at over 1.8 Å from the middle on that side, if the way from there has the same top. A barrier is the path's top over that landing, so it leaves out the energy to get away again afterwards. The binding energy is the free atom's and the empty sheet's, less that of the deepest minimum that counts, which needn't lie on the path. A height is over the sheet's middle plane, as that lies about the atom. The solid metal is bcc V. Here the atoms also count as in their places if all are within 1 Å of their sites in the perfect lattice, though moves and changed bonds count from the rebuilt empty opening.", "doubts": ["Some of these results are doubtful; see the notes after them."], "empty_sheet": {"cell": "Se32Pt15", "unstrained_lattice_constant_A": 3.684, "faces_are_alike": false, "widest_straight_channel_radius_to_the_nuclei_A": 1.81, "cell_moment_muB": {"r²SCAN+rVV10": 0.0, "HSE06+rVV10": 0.0, "rev-vdW-DF2": 0.0, "RPBE": 0.0}, "highest_filled_and_lowest_empty_level_from_the_upper_vacuum_eV": {"r²SCAN+rVV10": [-5.44, -4.6], "HSE06+rVV10": [-5.63, -4.49]}, "about": "This is the lowest form that was found from starts near the plain cut. One whose atoms have hopped to other sites could be lower.", "largest_move_as_the_opening_relaxed_A": 2.25, "rebuilt": "Its lowest form that was found, which is used here, has moved one Se from a height of -1.3 to -0.2 Å."}, "free_atom_moment_muB": {"r²SCAN+rVV10": 5.0, "HSE06+rVV10": 5.0, "rev-vdW-DF2": 5.0, "RPBE": 5.0}, "outcome": "From above the atom relaxes as far as it does from below, so no barrier was found on the way in. What holds it back is the depth of its minimum. Another drop stopped further out, at a height of 2.7 Å and 5.6 eV higher in r²SCAN+rVV10, and the hop in from there wasn't climbed. From below, another drop stopped further out, at a height of -1.3 Å and 4.1 eV higher in r²SCAN+rVV10, and the hop in from there wasn't climbed. In r²SCAN+rVV10 the opening holds the atom 6.2 eV more tightly than the perfect sheet does, so getting away costs more than passing.", "energies": {"barrier_from_above_eV": {"r²SCAN+rVV10": 0.0}, "barrier_from_below_eV": {"r²SCAN+rVV10": 0.0}, "binding_energy_eV": {"r²SCAN+rVV10": 9.1, "HSE06+rVV10": 8.7, "rev-vdW-DF2": 8.91, "RPBE": 8.24}, "deepest_minimum_over_the_solid_metal_eV": {"r²SCAN+rVV10": -4.19}, "deepest_minimum_over_an_adatom_on_the_perfect_sheet_eV": {"r²SCAN+rVV10": -6.16, "HSE06+rVV10": -6.01, "rev-vdW-DF2": -5.83, "RPBE": -5.77}}, "agreement": {"binding_energy": "The 4 functionals span 0.86 eV (9% of r²SCAN+rVV10's value), and agree on the sign."}, "landing_from_above": {"height_A": 0.05, "nearest_neighbours_A": {"Se": [2.39, 2.49, 2.49, 2.63, 2.63, 2.75]}, "guest_hirshfeld_moment_muB": 1.31, "guest_bader_charge_e": 1.45, "sheet_bonds_opened": ["Se–Se from 2.60 to 3.44 Å", "Se–Se from 2.61 to 5.05 Å", "Se–Se from 2.68 to 3.76 Å", "Se–Se from 2.68 to 3.60 Å", "Se–Se from 2.60 to 3.76 Å"], "sheet_bonds_made": ["Pt–Se from 3.55 to 2.52 Å", "Pt–Se from 3.55 to 2.53 Å"], "largest_move_of_a_sheet_atom_A": 2.33, "cell_moment_muB": {"r²SCAN+rVV10": 1.0, "HSE06+rVV10": 1.0, "rev-vdW-DF2": 1.0, "RPBE": 1.0}, "highest_filled_and_lowest_empty_level_from_the_upper_vacuum_eV": {"r²SCAN+rVV10": [-5.78, -4.79], "HSE06+rVV10": [-6.04, -4.51]}}, "structures": {"about": "Cartesian positions in Å, from r²SCAN+rVV10, of the guest and of 24 of the sheet's atoms about its way.", "cell": [[14.737, 0.0, 0.0], [-7.368, 12.763, 0.0], [0.0, 0.0, 17.0]], "empty": ["Se 1.89 -1.15 1.36", "Se 0.00 -0.21 -0.15", "Pt -1.84 3.14 -0.05", "Se 0.00 2.02 1.21", "Se -1.96 1.08 -1.46", "Se -3.68 4.21 -1.35", "Pt 1.82 -3.24 0.06", "Se 1.82 -5.30 -1.30", "Pt 3.67 -0.04 -0.03", "Se 3.62 -2.17 -1.35", "Pt 1.84 3.14 -0.05", "Se 3.67 2.09 1.30", "Se 1.96 1.08 -1.46", "Se 0.00 4.22 -1.39", "Se -5.50 -1.11 1.29", "Se -3.75 -4.32 1.33", "Pt -3.67 -0.04 -0.03", "Se -1.89 -1.15 1.36", "Se -3.62 -2.17 -1.35", "Se -3.67 2.09 1.30", "Se -5.51 1.01 -1.34", "Pt -1.82 -3.24 0.06", "Se 0.00 -4.28 1.34", "Se -1.82 -5.30 -1.30"], "landing_from_above": ["V -0.35 -0.20 0.06", "Se 1.79 -1.07 1.31", "Se 0.02 -2.16 -1.43", "Pt -1.84 3.18 -0.03", "Se -0.03 2.08 1.31", "Se -1.86 1.10 -1.43", "Se -3.69 4.26 -1.34", "Pt 1.84 -3.18 -0.03", "Se 1.85 -5.32 -1.34", "Pt 3.64 -0.01 0.00", "Se 3.68 -2.12 -1.34", "Pt 1.81 3.15 0.00", "Se 3.66 2.11 1.33", "Se 1.73 1.00 -1.27", "Se 0.00 4.25 -1.34", "Se -5.49 -1.04 1.33", "Se -3.65 -4.24 1.33", "Pt -3.62 0.00 0.03", "Se -1.93 -1.12 1.61", "Se -3.66 -2.11 -1.31", "Se -3.66 2.14 1.33", "Se -5.46 1.04 -1.30", "Pt -1.81 -3.14 0.03", "Se 0.02 -4.25 1.32", "Se -1.83 -5.25 -1.30"]}, "notes_on_the_results": {"doubts": ["The finer k-mesh moved r²SCAN+rVV10's binding energy from 8.73 to 9.10 eV, so it probably depends on the cell's size too."]}, "run_times": ["relaxation with r²SCAN+rVV10 in our DFT code (3 atoms): 9 s on 8 vCPUs (AMD EPYC).", "starting structures, relaxed by the learned potential PET-MAD-S 1.6 (47 atoms): 36 s on 4 vCPUs (AMD EPYC).", "r²SCAN+rVV10 relaxations in our DFT code, with searches for lower electronic states, 37 runs (47 to 48 atoms): 65 to 1,822 s each on 16 vCPUs (AMD EPYC, Intel Xeon).", "a search for resting places and paths, by the learned potential PET-MAD-S 1.6 (48 atoms): 1,230 s on 8 vCPUs (AMD EPYC).", "single points in our DFT code, with searches for lower electronic states, by r²SCAN+rVV10, rev-vdW-DF2, RPBE, 5 runs (1 to 48 atoms): 317 to 743 s each on 16 vCPUs (AMD EPYC, Intel Xeon).", "HSE06+rVV10 single point in our DFT code, started from r²SCAN+rVV10's, with searches for lower electronic states, 2 runs (48 atoms): 32 to 35 s each on one H100.", "HSE06+rVV10 single point in our DFT code, started from r²SCAN+rVV10's, with searches for lower electronic states, 2 runs (1 to 47 atoms): 17 to 75 s each on one H200.", "r²SCAN+rVV10 relaxation of the solid metal in our DFT code (1 atoms): 28 s on 8 vCPUs (AMD EPYC)."]}